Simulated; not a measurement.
{"subject": "SnO₂ with Mo on 2.08% of the Sn sites (5.7×10²⁰ cm⁻³)", "series": ["Dopants on 2.08% of the Sn sites of SnO₂ (5.7×10²⁰ cm⁻³)", "Mo on Sn in SnO₂"], "host": {"name": "SnO₂", "space_group": "P4_2/mnm", "conventional_vectors_ang": {"a": [4.759, 0.0, 0.0], "b": [0.0, 4.759, 0.0], "c": [0.0, 0.0, 3.201]}, "about": "Its lattice was relaxed beforehand in our DFT code, with r²SCAN.", "conduction_edge_at": "Γ", "valence_edge_at": "Γ"}, "cell": {"about": "One neutral dopant in a periodic cell with the undoped lattice, so the dopants form an ordered array, all of them substitutional, with no pairs, clusters or compensating defects. It doesn't show whether so much can be dissolved, or how much of it would be active in a real sample. In particular, one neutral dopant can't form a negative DX centre by taking another's electron.", "formula": "Sn47O96Mo", "nearest_dopants_apart_ang": 13.5, "vectors_ang": [[-9.519, 9.519, 0.0], [-9.519, -9.519, 0.0], [9.519, 0.0, 9.603]]}, "structure": {"method": "r²SCAN in VASP 6.6.1 (our patched build), on a k-mesh of 3×3×3, through Γ, with our own optimiser. PBEsol first relaxed 6 starts with no symmetry in a cell of 72 atoms: the dopant on its site, with its neighbours moved out or in, with a bond broken in either of two ways, and shaken. r²SCAN then relaxed the lowest few there, each with the symmetry that it nearly had, and the best once more with no symmetry and a bond stretched. That search was repeated in a cell of 48 atoms, where free electrons cost more, and its best form, if new, was tried too. The lowest, and up to five others that might be lower at this concentration, were then relaxed in this cell. A form with less symmetry is taken only if it's lower by about 0.03 eV. In r²SCAN, a dopant whose valence differs from the replaced atom's began with a moment, and unless one is given lost it, or was lower without it. A hybrid's own relaxation, which wasn't run, might trap a carrier that this leaves free.", "known_error": "The search can miss a lower form for a dopant with two or more spare electrons. ", "site": "Sn site, beside 6 O", "point_group": "mmm", "keeps_the_site's_symmetry": true, "dopant's_move_ang": 0.0, "bonds_ang": ["O 2.005", "O 2.005", "O 2.043", "O 2.043", "O 2.043", "O 2.043"], "moment_bohr_magnetons": 1.92, "the_replaced_atom's_bonds_ang": ["O 2.058", "O 2.058", "O 2.067", "O 2.067", "O 2.067", "O 2.067"], "atoms_near_the_dopant_ang": ["Mo 0.000 0.000 0.000", "O 1.418 1.418 0.000", "O -1.418 -1.418 0.000", "O -0.916 0.916 -1.580", "O -0.916 0.916 1.580", "O 0.916 -0.916 -1.580", "O 0.916 -0.916 1.580", "Sn 0.000 0.000 -3.197", "Sn 0.000 0.000 3.198", "O -3.309 1.459 0.000", "O -1.459 3.309 0.000", "O 1.459 -3.309 0.000", "O 3.309 -1.459 0.000", "Sn -2.376 2.376 -1.598", "Sn -2.376 2.376 1.598", "Sn 2.376 -2.376 -1.598", "Sn 2.376 -2.376 1.598", "Sn 2.375 2.374 1.602", "Sn -2.374 -2.374 1.602", "Sn -2.374 -2.374 -1.602", "Sn 2.374 2.375 -1.602", "O 1.455 1.455 3.202", "O -1.455 -1.455 3.202", "O -1.455 -1.455 -3.202", "O 1.455 1.455 -3.202"]}, "bands": {"method": "Each method is a self-consistent run in VASP 6.6.1 (our patched build) on the structure above, with a Gaussian smearing of 0.08 eV and no spin–orbit coupling. Our own script unfolds its orbitals by projecting them on the host's Bloch states. A doped cell's band edge is where most of the weight of the host's edge state has gone, so the dopant's own states may lie in the gap beyond it. Where the dopant splits degenerate states, an edge or valley is the mean of those that fold onto one k-point of the cell. Changes are from the same cell with no dopant, and an edge's own shift is against the mean potential at the cores of the host's atoms beyond the dopant's neighbours. A share on an atom is that of the weight within all the atoms' spheres. Carriers count as free where over half of their orbital (or 35%, if that gives a whole number of them) lies on the host's few states nearest the edge, or nearly all on its nearest dozen, and the edge itself holds some. Two filled orbitals that share one such state evenly count as one. The plane waves reach 430 eV, with the PAW files Mo_sv, O_GW and Sn_d. The undoped host's Fermi surface for that many carriers comes from fine k-meshes of its primitive cell, in the same method, at 0 K, and gives the rigid bands' values. The unfolded band's shift and slope at one pair of k-points then give the values with the dopant, and those with the same carriers in a uniform background in its place. Those points lie away from the array's Bragg planes, on HSE06's surface for the nearest of 0.5, 1, 2 or 3 carriers in the cell. An ordered array also slows an orbital just by mixing in the host's states that it folds nearby, as a random alloy wouldn't. So the slope is divided by that which the same mixture of up to 14 of the nearest would have in the rigid bands. The Fermi level and the edges keep the array's repulsion between those states, except among nearly level ones, whose mean is taken. The optical mass is ne²/ε₀ωp², with ωp unscreened, so a measured plasma edge lies lower by about √ε∞. It has no enhancement by phonons. None of these functionals has the carriers' dynamical screening, which narrows a real doped crystal's gap, and only the hybrid has part of their exchange. The absorption edge is the lowest vertical transition that the carriers don't block, whether or not it's allowed, with no excitons or band tails. The band that holds no carriers is taken to shift as its edge does. The array folds host states near the conduction edge onto each other, and the dopant's self-consistent potential mixes them. The scattering potential is the root-mean-square matrix element between those that first become nearly level, about 1.07 eV from the edge and 0.57 Å⁻¹ apart, times the cell's volume. Where a second band is nearly level at the same wavevector, the mean includes the element with it too, which may be zero by symmetry. In the Born approximation the rate of scattering between them goes as its square. It isn't a mobility, and says nothing of scattering between other states. It's left out where the dopant mixes them strongly with further levels. Levels are from the doped cell's valence edge, and their ranges are over the k-points that were run. The dopant's own are the states with over a quarter of their weight on it, within the energies that were looked at.", "known_error": "The masses missed our check against measured plasma energies: for 10 pairs of host and dopant, HSE06's median error was 32%, and the meta-GGAs' 19 to 34%. In HSE06, Mo in In₂O₃ got no mass, and counts as a miss. P in Ge was within 1%, Sn in In₂O₃ about 10% too light, C in GaAs 45% too heavy, and Nb in SrTiO₃ 65% too light. Two labs' masses for Al in ZnO themselves differ by a factor of 1.8. The rise of the absorption edge, or of the Fermi level over the valence edge, missed our check: for 10 donors in oxides and GaN, HSE06's was always above the measured one, by a median of 0.24 eV, or 82%, and the meta-GGAs' by 0.23 to 0.29 eV. It had the right order in 39 of the 41 pairs of one lab's samples that differ by over 0.05 eV. The gap's narrowing by carriers missed our check: for Si in β-Ga₂O₃ and Zn in GaAs, HSE06 gave only about 12% of that inferred from measurements, and the meta-GGAs about 5%. Which of a dopant's carriers are bound, and its own levels, weren't checked against measurements, and one dopant in a cell can't be a mixture of charge states. Mo on 6.25% of In₂O₃'s In sites has no free electrons here in HSE06, though measured Mo-doped films have 2 to 5×10²⁰ cm⁻³. In our tests on F in ZnO and Al in Si, a cutoff of 620 eV with finer grids moved the meta-GGAs' change of gap, Fermi level and mass by at most 1%. For Al in 54 atoms of Si, a finer k-mesh moved HSE06's by 3%, 1% and under 1%. The array's shape matters. For 147 dopants in two shapes of cell, scaled to one concentration, r²SCAN's change of gap differed by a median of 0.012 eV (28% of it), and for one in ten by over 0.04 eV, or more than its own size. Between two shapes of cell, for 120 donors and acceptors in r²SCAN, the dopant's effect on the Fermi level differed by a median of 0.006 eV (2% of its depth), and for one in ten by over 0.04 eV (9%). Its effect on the mass differed by under 4% of the mass for nine in ten. ", "r²SCAN, a meta-GGA": {"k_mesh": "3×3×3, through Γ", "spin": "It was started with a moment, and the array's moments are all parallel. An edge's level is the two spins' mean.", "outcome": "States that aren't host-like lie at the Fermi level and pin it, so each dopant gives about 0.18 free electrons to the host's conduction band, or 1.0×10²⁰ cm⁻³. That is our estimate of what the band holds once it has one Fermi level with those states, whose own levels are held fixed. The run's coarse k-mesh counts 0.08. It's more sensitive still to the dopant's bonds, which are r²SCAN's in every method. ", "moment_bohr_magnetons": {"cell": 1.92, "in_the_dopant's_sphere": 1.61, "in_its_neighbours'": 0.01}, "undoped_gap_eV": 1.787, "gap_change_eV": 0.073, "conduction_edge": {"shift_eV": 0.07, "weight_kept_percent": 98, "on_the_dopant_percent": 0.5, "minority_spin_over_majority_eV": 0.005}, "valence_edge": {"shift_eV": -0.003, "weight_kept_percent": 100, "on_the_dopant_percent": 0.0, "minority_spin_over_majority_eV": 0.002}, "free_electrons": {"with_the_dopant": {"fermi_level_above_the_conduction_edge_eV": 0.323, "fermi_level_above_the_valence_edge_eV": 2.183, "absorption_edge's_rise_eV": 0.435}, "undoped_with_rigid_bands": {"fermi_level_above_the_conduction_edge_eV": 0.333, "absorption_edge's_rise_eV": 0.374, "optical_mass_in_electron_masses": 0.264, "optical_mass_by_axis": {"across c": 0.282, "along c": 0.234}, "unscreened_plasma_energy_eV": 0.736, "states_at_the_fermi_level_per_eV_cm3": 5.1e+20}, "rigid_bands'_change_with_spin_orbit_coupling": {"fermi_level's_depth_eV": 0.0, "optical_mass_percent": 0}}, "conduction_band_at_the_level_that_one_electron_for_each_dopant_would_reach": {"slope_over_the_undoped_band's": 0.98, "with_only_the_seven_nearest_put_down_to_the_array": 0.98, "with_the_array's_own_slowing": 0.97, "weight_kept_percent": 98, "on_the_dopant_percent": 0.3, "on_the_replaced_atom_when_undoped_percent": 1.1}, "scattering_potential_for_electrons_eV_ang3": 76.0, "impurity_bands_in_the_gap": [{"spin": "majority", "mean_eV": 1.27, "range_eV": [1.26, 1.27], "filled_percent": 100, "on_the_dopant_percent": 76, "on_its_neighbours_percent": 8, "can_hold_electrons": 1}], "dopant's_own_levels": [{"shell": "d", "lies": "in the gap", "spin": "majority", "mean_eV": 1.27, "range_eV": [1.26, 1.27], "filled_percent": 100, "on_the_dopant_percent": 76}, {"shell": "d", "lies": "in the conduction band", "spin": "majority", "mean_eV": 2.16, "range_eV": [2.16, 2.17], "filled_percent": 92, "on_the_dopant_percent": 71}, {"shell": "d", "lies": "in the conduction band", "spin": "majority", "mean_eV": 2.86, "range_eV": [2.86, 2.87], "filled_percent": 0, "on_the_dopant_percent": 77}, {"shell": "d", "lies": "in the conduction band", "spin": "minority", "mean_eV": 3.71, "range_eV": [3.59, 3.83], "filled_percent": 0, "on_the_dopant_percent": 72}, {"shell": "d", "lies": "in the conduction band", "spin": "minority", "mean_eV": 4.27, "range_eV": [4.15, 4.37], "filled_percent": 0, "on_the_dopant_percent": 52}], "energies_looked_at_eV": [-1.2, 5.4], "notes": ["The sampled k-points lie too far beyond this Fermi surface to give a mass with the dopant."]}, "TASK, a meta-GGA made for band gaps": {"k_mesh": "3×3×3, through Γ", "spin": "It was started with a moment, and the array's moments are all parallel. An edge's level is the two spins' mean.", "outcome": "It gives no free carriers.", "moment_bohr_magnetons": {"cell": 1.99, "in_the_dopant's_sphere": 1.8, "in_its_neighbours'": -0.12}, "undoped_gap_eV": 2.654, "gap_change_eV": 0.07, "conduction_edge": {"shift_eV": 0.072, "weight_kept_percent": 98, "on_the_dopant_percent": 0.3, "minority_spin_over_majority_eV": 0.011}, "valence_edge": {"shift_eV": 0.002, "weight_kept_percent": 100, "on_the_dopant_percent": 0.0, "minority_spin_over_majority_eV": -0.001}, "gap_between_the_cell's_filled_and_empty_bands_at_the_k_points_run_eV": 0.18, "conduction_band_at_the_level_that_one_electron_for_each_dopant_would_reach": {"slope_over_the_undoped_band's": 0.98, "with_only_the_seven_nearest_put_down_to_the_array": 0.98, "with_the_array's_own_slowing": 0.97, "weight_kept_percent": 97, "on_the_dopant_percent": 0.3, "on_the_replaced_atom_when_undoped_percent": 1.2}, "scattering_potential_for_electrons_eV_ang3": 82.0, "impurity_bands_in_the_gap": [{"spin": "majority", "mean_eV": 1.63, "range_eV": [1.62, 1.63], "filled_percent": 100, "on_the_dopant_percent": 77, "on_its_neighbours_percent": 8, "can_hold_electrons": 1}, {"spin": "majority", "mean_eV": 2.53, "range_eV": [2.53, 2.54], "filled_percent": 99, "on_the_dopant_percent": 72, "on_its_neighbours_percent": 19, "can_hold_electrons": 1}], "dopant's_own_levels": [{"shell": "d", "lies": "in the gap", "spin": "majority", "mean_eV": 1.63, "range_eV": [1.62, 1.63], "filled_percent": 100, "on_the_dopant_percent": 77}, {"shell": "d", "lies": "in the gap", "spin": "majority", "mean_eV": 2.53, "range_eV": [2.53, 2.54], "filled_percent": 99, "on_the_dopant_percent": 72}, {"shell": "d", "lies": "in the conduction band", "spin": "majority", "mean_eV": 3.06, "range_eV": [3.05, 3.06], "filled_percent": 0, "on_the_dopant_percent": 77}, {"shell": "d", "lies": "in the conduction band", "spin": "minority", "mean_eV": 4.61, "range_eV": [4.44, 4.7], "filled_percent": 0, "on_the_dopant_percent": 74}, {"shell": "d", "lies": "in the conduction band", "spin": "minority", "mean_eV": 5.09, "range_eV": [4.96, 5.23], "filled_percent": 0, "on_the_dopant_percent": 53}], "energies_looked_at_eV": [-1.2, 6.2], "notes": ["The cell's own gap is narrower than that between these edges, since other states lie between them."]}, "LAK, a meta-GGA made for gaps and bonding": {"k_mesh": "3×3×3, through Γ", "spin": "It was started with a moment, and the array's moments are all parallel. An edge's level is the two spins' mean.", "outcome": "It gives no free carriers.", "moment_bohr_magnetons": {"cell": 1.97, "in_the_dopant's_sphere": 1.68, "in_its_neighbours'": 0.02}, "undoped_gap_eV": 2.185, "gap_change_eV": 0.068, "conduction_edge": {"shift_eV": 0.069, "weight_kept_percent": 98, "on_the_dopant_percent": 0.4, "minority_spin_over_majority_eV": 0.005}, "valence_edge": {"shift_eV": 0.001, "weight_kept_percent": 100, "on_the_dopant_percent": 0.0, "minority_spin_over_majority_eV": 0.003}, "gap_between_the_cell's_filled_and_empty_bands_at_the_k_points_run_eV": 0.107, "conduction_band_at_the_level_that_one_electron_for_each_dopant_would_reach": {"slope_over_the_undoped_band's": 0.98, "with_only_the_seven_nearest_put_down_to_the_array": 0.98, "with_the_array's_own_slowing": 0.97, "weight_kept_percent": 98, "on_the_dopant_percent": 0.3, "on_the_replaced_atom_when_undoped_percent": 1.2}, "scattering_potential_for_electrons_eV_ang3": 78.0, "impurity_bands_in_the_gap": [{"spin": "majority", "mean_eV": 1.25, "range_eV": [1.25, 1.26], "filled_percent": 100, "on_the_dopant_percent": 76, "on_its_neighbours_percent": 9, "can_hold_electrons": 1}, {"spin": "majority", "mean_eV": 2.14, "range_eV": [2.14, 2.14], "filled_percent": 97, "on_the_dopant_percent": 71, "on_its_neighbours_percent": 19, "can_hold_electrons": 1}], "dopant's_own_levels": [{"shell": "d", "lies": "in the gap", "spin": "majority", "mean_eV": 1.25, "range_eV": [1.25, 1.26], "filled_percent": 100, "on_the_dopant_percent": 76}, {"shell": "d", "lies": "in the gap", "spin": "majority", "mean_eV": 2.14, "range_eV": [2.14, 2.14], "filled_percent": 97, "on_the_dopant_percent": 71}, {"shell": "d", "lies": "in the conduction band", "spin": "majority", "mean_eV": 2.98, "range_eV": [2.98, 2.99], "filled_percent": 0, "on_the_dopant_percent": 78}, {"shell": "d", "lies": "in the conduction band", "spin": "minority", "mean_eV": 4.04, "range_eV": [3.94, 4.17], "filled_percent": 0, "on_the_dopant_percent": 74}, {"shell": "d", "lies": "in the conduction band", "spin": "minority", "mean_eV": 4.65, "range_eV": [4.53, 4.74], "filled_percent": 0, "on_the_dopant_percent": 54}], "energies_looked_at_eV": [-1.2, 5.8], "notes": ["The cell's own gap is narrower than that between these edges, since other states lie between them."]}, "no_result": {"HSE06": "It wasn't run in this cell."}, "agreement": "The methods disagree on the number of free carriers. At the undoped lattice the gap widens in r²SCAN, TASK and LAK."}, "run_times": ["PBEsol relaxation of a doped cell in VASP, 6 runs (72 atoms): 335 to 1,190 s each on 16 vCPUs (AMD EPYC, Intel Xeon).", "r²SCAN relaxation of a doped cell in VASP, 8 runs (48 to 144 atoms): 1,147 to 6,977 s each on 32 vCPUs (AMD EPYC, Intel Xeon).", "PBEsol relaxation of a doped cell in VASP, 6 runs (48 atoms): 335 to 655 s each on 8 vCPUs (AMD EPYC, Intel Xeon).", "r²SCAN bands of the doped cell in VASP (144 atoms): 2,957 s on 32 vCPUs (AMD EPYC).", "r²SCAN bands of the undoped cell in VASP (144 atoms): 1,412 s on 32 vCPUs (AMD EPYC).", "TASK bands of the doped cell in VASP (144 atoms): 4,172 s on 32 vCPUs (AMD EPYC).", "TASK bands of the undoped cell in VASP (144 atoms): 2,735 s on 32 vCPUs (Intel Xeon).", "LAK bands of the doped cell in VASP (144 atoms): 4,336 s on 32 vCPUs (Intel Xeon).", "LAK bands of the undoped cell in VASP (144 atoms): 1,776 s on 32 vCPUs (Intel Xeon).", "r²SCAN stress of the doped cell in VASP (144 atoms): 8,016 s on 32 vCPUs (AMD EPYC).", "r²SCAN stress of the undoped cell in VASP (144 atoms): 2,495 s on 32 vCPUs (Intel Xeon)."]}